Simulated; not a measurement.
{"formula": "Ce3AlVS7", "space_group": "P6_3", "property": "lattice thermal conductivity", "of": {"temperature_K": 300}, "method": {"name": "the phonons' Boltzmann equation with three-phonon, four-phonon and isotope scattering but none by spins, and wave-like tunnelling between branches, on forces from r²SCAN", "program": "The DFT code, phono3py 4.13 and FourPhonon 1.3, with our own scripts for the force constants", "known_error": "In our test of r²SCAN near 300 K on 44 crystals that are bonded in three dimensions, it lay typically 13% above single crystals' measured values and 50% above polycrystals', and one in ten was off by a factor of 2. None of those was a metal or a magnet, or held hydrogen."}, "notes": ["The crystal is taken as perfectly ordered, and any mixing of its elements on one kind of site, as in a solid solution, would usually lower the conductivity, and greatly if their masses differ widely.", "The conductivity is a mean over directions, for the perfect lattice as it is at 0 K, whether or not that survives to this temperature.", "The force constants were fitted to the forces in 58 randomly displaced supercells, with Born charges found by perturbation theory with PBEsol+U, on the crystal as relaxed in that, with a U of 4 eV on Ce and 2.4 eV on V.", "The forces are those of the antiferromagnetic state that was calculated, at 0 K. Heat that the spins carry is left out, and so is their scattering of phonons. That scattering would lower the lattice's part, above all where the spins are disordered. In our test at 300 K, MnF₂, MnO and MnTe, and NiO and Fe₂O₃ with a U, came out at 0.7 to 1.4 times their measured conductivities, but Cr₂O₃ at 3.4 times.", "The strongest bonds set the cubic forces' share, which says little of a loosely held atom.", "The carriers' medians are weighted by the heat that each mode carries, and that of the free path needn't be the product of the other two. These medians follow whichever modes still carry the heat, so more scattering can raise them.", "Branches are counted from the lowest at each wavevector.", "The phonons' mesh has 225 wavevectors, and a listed mode's share of the heat is that of all its equivalent wavevectors together. The modes nearest Γ also stand for the longer waves that the mesh misses, so their shares, and those of the lowest frequencies, depend on the mesh.", "Tunnelling between branches is in the conductivity, and is left out of the shares of the heat and of the medians.", "An element's sites are numbered in the order in which the structure lists them.", "The heat capacity and the diffusivity too are the vibrations' alone.", "Wavevectors q are in the reciprocal axes of the conventional cell.", "The remaining notes are on the crystal's structure and ground state.", "r²SCAN leaves the 4f electron of trivalent Ce at the Fermi level, which can make an insulator a metal. A partly filled 4f shell has several states in r²SCAN, and a calculation can end in one that is up to 0.1 eV per atom above the lowest.", "r²SCAN can choose the wrong magnetic order, or give one to a crystal that really has none."], "caution": "Some of these results are doubtful; see the notes after them.", "values": {"conductivity_W_per_m_K": 1.9, "conductivity_by_axis_W_per_m_K": {"a": 1.6, "b": 1.6, "c": 2.6}, "isotopically_pure_conductivity_W_per_m_K": 1.9, "conductivity_in_100_nm_grains_W_per_m_K": 1.4, "conductivity_by_axis_within_one_100_nm_grain_W_per_m_K": {"a": 1.1, "b": 1.1, "c": 2.0}, "frequency_below_which_heat_is_carried_in_100_nm_grains_cm-1": {"50%": 47, "90%": 153}, "percent_of_heat_by_the_lowest_three_branches_in_100_nm_grains": 58, "lattice_thermal_diffusivity_mm2_per_s": 1.1, "isochoric_heat_capacity_MJ_per_m3_K": 1.68, "heat_carriers": {"median_free_path_nm": 32, "median_speed_km_per_s": 2.2, "median_lifetime_ps": 13, "percent_of_heat_capacity_that_carries_half_the_heat": 0.58}, "frequency_below_which_heat_is_carried_cm-1": {"50%": 38, "90%": 123}, "percent_of_heat_by_frequency_cm-1": {"0 to 40": 55, "40 to 60": 16, "60 to 80": 9, "80 to 100": 4, "100 to 120": 4, "120 to 140": 3, "140 to 160": 3, "160 to 180": 2, "over 180": 4}, "percent_of_heat_by_branch": {"1": 27, "2": 24, "3": 18, "4": 3, "5": 2, "6": 2, "7 to 72": 24}, "modes_that_carry_the_most_heat": [{"branch": 1, "at": "q = (1/5, 0, 0)", "equivalent_wavevectors": 6, "frequency_cm-1": 21, "speed_km_per_s": 2.7, "lifetime_ps": 39, "percent_of_heat": 6.5}, {"branch": 3, "at": "q = (1/5, 0, 0)", "equivalent_wavevectors": 6, "frequency_cm-1": 35, "speed_km_per_s": 3.7, "lifetime_ps": 19, "percent_of_heat": 5.9}, {"branch": 2, "at": "q = (1/5, 0, 0)", "equivalent_wavevectors": 6, "frequency_cm-1": 23, "speed_km_per_s": 2.8, "lifetime_ps": 31, "percent_of_heat": 5.8}, {"branch": 2, "at": "q = (1/5, 0, 1/9)", "equivalent_wavevectors": 12, "frequency_cm-1": 27, "speed_km_per_s": 2.6, "lifetime_ps": 23, "percent_of_heat": 5.8}, {"branch": 3, "at": "q = (0, 0, 1/9)", "equivalent_wavevectors": 2, "frequency_cm-1": 26, "speed_km_per_s": 4.2, "lifetime_ps": 52, "percent_of_heat": 5.8}, {"branch": 1, "at": "q = (1/5, 0, 1/9)", "equivalent_wavevectors": 12, "frequency_cm-1": 22, "speed_km_per_s": 2.2, "lifetime_ps": 31, "percent_of_heat": 5.7}, {"branch": 3, "at": "q = (1/5, 0, 1/9)", "equivalent_wavevectors": 12, "frequency_cm-1": 45, "speed_km_per_s": 3.3, "lifetime_ps": 9.9, "percent_of_heat": 4.1}, {"branch": 1, "at": "q = (1/5, 0, 2/9)", "equivalent_wavevectors": 12, "frequency_cm-1": 33, "speed_km_per_s": 2.5, "lifetime_ps": 18, "percent_of_heat": 3.2}], "heat_capacity_weighted_anharmonic_linewidth_percent_of_frequency": 1.6, "cubic_forces_at_classical_thermal_displacements_percent_of_harmonic": 18, "four_phonon_percent_of_heat_carrying_phonons_scattering": 4, "tunnelling_percent_of_conductivity": 11}, "structure": {"cell": {"a": 10.044, "c": 6.147}, "sites": [["Ce", "6c", 0.1476, 0.3757, 0], ["Al", "2b", "1/3", "2/3", 0.4222], ["V", "2a", 0, 0, 0.3179], ["S", "2b", "1/3", "2/3", 0.7843], ["S", "6c", 0.0928, 0.2293, 0.5703], ["S", "6c", 0.0981, 0.5768, 0.2774]], "relaxed_in": "r²SCAN", "starting_structure": "a calculated one from the Materials Project"}, "ground_state": {"method": "r²SCAN", "program": "dft", "energy_above_hull_meV_per_atom": 0, "magnetic_order": "antiferromagnetic", "kind_of_order_is_decided_in_this_method": false}, "notes_on_the_results": {"notes": ["The conductivity would be 4% higher without four-phonon scattering, and 1% higher in the relaxation-time approximation.", "Our own correction for the longest sound waves, which phono3py's mesh samples poorly, gives 16% of the conductivity.", "The grains' walls are taken to scatter every phonon. The conductivity in grains includes 0.21 W/(m K) of tunnelling, which was calculated again with the walls' scattering added to the modes' widths. The values by axis within one grain include tunnelling.", "Tunnelling isn't calculated again for the mean values without four-phonon scattering and with one isotope of each element, but is held at 0.21 W/(m K).", "By the fitted force constants, the lowest optical mode at Γ is 47 cm⁻¹, moving the atoms mostly perpendicular to c, with 87% of its kinetic energy on Ce and 13% on S; and the lowest mode of the waves that double the cell, at M, is 41 cm⁻¹, moving the atoms mostly perpendicular to c, with 79% of its kinetic energy on Ce and 19% on S (11% on S3). A mode can be low because its atoms are heavy, so these shares needn't show which atom is held most loosely.", "The fitted force constants give no imaginary phonon.", "Its stability wasn't tested further by a spectrum from frozen waves.", "The remaining notes are on the crystal's structure and ground state.", "The magnetic order is undecided, since the lowest states are too close to rank with confidence.", "Beside the open 4f shell of trivalent Ce, the gap in r²SCAN usually opens at the 4f levels, and one of this size was typically a third of HSE06's in our tests."]}, "run_times": {"this_property": ["Drawing of randomly displaced supercells: 2 s on 4 vCPUs (AMD EPYC).", "r²SCAN single point, 62 runs (spin-polarised): from 93 s (72 atoms, 3 k-points) to 31 min (120 atoms, 12 k-points) on 16 vCPUs, summing to 6.0 h.", "PBEsol+U single point, 4 runs (24 atoms, spin-polarised): from 24 s (9 k-points, light settings) to 12 min (24 k-points) on 4 vCPUs (AMD EPYC), summing to 14 min.", "PBEsol+U single point (24 atoms, 72 k-points, spin-polarised): 2.3 min on 16 vCPUs (AMD EPYC).", "PBEsol+U search for the lowest filling of the orbitals, 2 runs (24 atoms, 9 k-points, spin-polarised, light settings): 55 s to 2.5 min each on 4 vCPUs (AMD EPYC).", "PBEsol+U relaxation (24 atoms, 24 k-points, spin-polarised, 7 steps): 4.6 min on 16 vCPUs (AMD EPYC).", "PBEsol+U single point with band energies, 3 runs (24 atoms, 72 k-points, spin-polarised): from 54 s (bands at 31 k-points) to 80 s (bands at 18 k-points) on 16 vCPUs (AMD EPYC), summing to 3.3 min.", "PBEsol+U DFPT permittivity and Born charges with their ground state (24 atoms, 36 k-points, 6×6×6 k-mesh for the field's response in a reduced basis, spin-polarised): 10 min on 32 vCPUs (Intel Xeon).", "phono3py and FourPhonon, phonon Boltzmann transport with three-phonon scattering and randomly sampled four-phonon processes, after a fit of force constants to given forces (24 atoms, 225 three-phonon q-points): 3.1 min on 16 vCPUs (AMD EPYC).", "Together these used 107 vCPU-hours."]}}